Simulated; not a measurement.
{"formula": "Sc(SeH)Se", "space_group": "Pmn2_1", "property": "band gap", "method": {"name": "HSE06, without phonons or spin–orbit coupling, but for the values that name the coupling", "program": "dft", "known_error": "In our tests on 150 semiconductors to which it gave 1 to 4 eV, HSE06 missed the measured gap by 0.3 eV on average, and was up to about 1 eV too narrow in ionic ones."}, "notes": ["HSE06's band edges were sought on its k-mesh, at points where the ground state's bands lie at or near their edges, and where its own levels pointed to a narrower gap. So a place that symmetry doesn't fix is usually taken from those bands, and is only rough.", "In our tests on 16 gaps under 4 eV, HSE06 with the coupling was 0.2 eV narrower than measured on average, and it can be 1 eV narrower in an ionic crystal.", "Coordinates of k are in the reciprocal axes of the conventional cell."], "structure": {"cell": {"a": 3.888, "b": 8.125, "c": 5.332}, "sites": [["Sc", "2a", 0, 0.1236, 0], ["H", "2a", 0, 0.5976, 0.2638], ["Se", "2a", 0, 0.1143, 0.5012], ["Se", "2a", 0, 0.6434, 0.5306]], "relaxed_in": "r²SCAN+rVV10", "starting_structure": "a calculated one from the Alexandria database"}, "values": {"band_gap_eV": 1.61, "gap_type": "indirect", "valence_top_at": "Γ", "conduction_bottom_at": "near k = (0.43, 0, 0)", "least_direct_gap_eV": 2.03, "least_direct_gap_at": "Γ", "band_gap_with_spin_orbit_eV": 1.53}, "ground_state": {"method": "r²SCAN+rVV10", "program": "dft", "energy_above_hull_meV_per_atom": 17, "band_gap_eV": 1.06, "magnetic_order": "none"}, "notes_on_the_results": {"notes": ["The gap with spin–orbit coupling is HSE06's, less the 0.08 eV that the coupling takes from the gap in r²SCAN on this structure."]}, "run_times": {"this_property": ["HSE06 single point with band energies (8 atoms, 108 k-points, bands at 4 k-points): 25 s on 16 vCPUs (Intel Xeon).", "r²SCAN single point, 2 runs (8 atoms): 7 s (48 k-points) and 20 s (210 k-points) on 4 vCPUs (Intel Xeon).", "r²SCAN single point with band energies, 2 runs (8 atoms, 48 k-points): 6 s (bands at 17 k-points) and 18 s (bands at 88 k-points) on 4 vCPUs (Intel Xeon).", "r²SCAN+SOC single point with band energies (8 atoms, 48 k-points, with a search for the band edges over many further k-points): 28 s on 16 vCPUs (Intel Xeon).", "Together these used 18 vCPU-minutes.", "Of these, the runs added for a study of the band edges with spin–orbit coupling (methods run: r²SCAN, r²SCAN+SOC) used 11 vCPU-minutes.", "A calculation may also rest on runs that weren't added for it."]}}